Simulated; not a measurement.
{"material": "amorphous La₂O₃", "defect": "B in place of La", "method": "These results are calculated by density functional theory, in the hybrid HSE06 unless a key names another functional. The film is modelled by 6 periodic cells, with no surface, which were chosen from 9 for a low energy and a wide gap. First the learned potential PET-MAD-S 1.6 quenched them from the melt at about 400 K/ps, with springs to keep hot anions from pairing. r²SCAN then aged each by keeping whichever of over 100 local disturbances lowered it, and r²SCAN+rVV10 relaxed it to zero stress. Plain r²SCAN then relaxed its atoms once more. Each site is a random La atom of a cell. The film only relaxes about the defect, and isn't melted or annealed with it, so an impurity that was there during growth may be bonded otherwise. Our plane-wave PAW DFT code relaxed each charge at fixed volume and spin, first in r²SCAN (500 eV) from distorted starts and from the neighbouring charges' structures, and then in HSE06 (450 eV) from the best of those, at Γ. Spin–orbit coupling and zero-point motion are left out. Charged cells have Kumagai and Oba's correction, and vertical levels that of Gake et al., both in our own code, with the film's dielectric constants from perturbation theory in r²SCAN, at Γ in one to three of its cells.", "known_error": "In our tests, mostly on vacancies, H and main-group guests in oxides and nitrides, a site's thermodynamic level in HSE06 moved by 0.05 eV in VASP at the same structures (root mean square), by 0.2 in a cell four times as large, and by 0.2 with 60% more starts, which moved a mean of six sites by 0.1. Most hardly moved, and a few by 1 eV or more. Those starts moved HSE06's vertical levels by 0.4 eV, and formation energies in both HSE06 and r²SCAN by 0.2, apart from two sites in Si₃N₄. Where we compared them, HSE06's gaps of such cells lay from about 1.5 eV under measured ones (SiO₂ and AlN) to about 1 over (Nb₂O₅), so whether a level near an edge is in a real film's gap isn't settled.", "check_against_measurements": "In HSE06, eleven vertical levels in amorphous oxides were 0.9 eV from measured absorption, photoemission and detrapping energies (root mean square), which misses our bar of 0.6, though an absorption also has the attraction that these leave out. The error in a change was 1.2 eV, against 2.1 for predicting none. HSE06's thermodynamic levels in two silicate glasses failed against redox potentials in melts: under 80% of pairs were in order, and changes were worse than predicting none. A melt compensates each charge and these cells don't, and the errors follow the defect's charge, by about 1 eV for each unit.", "definitions": "A level is the Fermi level at which two relaxed charges are equal in energy, whatever barrier lies between them. A vertical level keeps the atoms of its first charge, and has no attraction between electron and hole. Each method's edges are its own highest filled and lowest empty levels of the same cell with nothing added. They can be tail states, and they and the film's own traps can lie on the miscoordinated atoms that a fast quench leaves. U is the level at which a charge gains an electron less that at which it loses one. It is given only at sites where every carrier is on or beside the defect, and the spin on the B changes in both steps with no bond between anions made or broken, so its mean needn't be the difference of the mean levels. A carrier counts as spread if under about half of it lies in a sphere of 15 atoms' volume. So small a cell can't hold a shallow, hydrogen-like state. A state with no unpaired electron is spin-restricted. Each method has its own state of each charge, which is the lowest that it found, except that one with a spread carrier has to be 0.7 eV lower to count, and one with a carrier trapped elsewhere 0.5 eV. Charges that weren't tried can be lower, as the film itself can trap further carriers. A bond is any contact within 0.45 Å of the covalent radii's sum that no third atom bridges at over 80°. Formation energies have the Fermi level at the method's own valence edge, and exchange atoms with α-rhombohedral B and double hcp La. They leave out what the glass itself gained, where undoing the defect shows a gain. If the B held all the change, its formal valence would be the charge plus 3. An atom's spin or share is that in its Voronoi cell.", "charges_tried": ["+1", "0", "−1"], "site": "3 of 6", "place_angstrom": [6.99, 3.82, 8.95], "bonds_of_the_La_that_was_there_in_r2scan": "O at 2.29, O at 2.38, O at 2.46, O at 2.50, O at 2.53, O at 2.57, O at 2.65 Å", "the_host_cells_atoms_by_number_of_bonds_in_r2scan": {"La": {"5": 4, "6": 26, "7": 11, "8": 1}, "O": {"3": 3, "4": 49, "5": 10, "6": 1}}, "structure_before_relaxing_made_from_the_r2scan_host": {"lattice_angstrom": [[12.016, 0.162, -0.108], [0.164, 12.496, -0.089], [-0.107, -0.09, 12.37]], "positions_angstrom": {"La1": [8.09, 1.04, 2.44], "La2": [10.42, 8.41, 5.29], "La3": [-0.1, 2.39, 2.33], "La4": [3.98, 11.62, 10.92], "La5": [6.84, 1.63, 11.67], "La6": [10.46, 0.33, 5.22], "La7": [6.87, 6.96, 11.58], "La8": [8.24, 8.17, 2.29], "La9": [6.95, 2.65, 5.37], "La10": [9.88, 7.03, 9.17], "La11": [1.73, 8.96, 7.64], "La12": [0.61, 5.46, 6.5], "La13": [4.09, 5.59, 7.23], "La14": [5.44, 10.59, 2.0], "La15": [4.31, 4.54, 11.42], "La16": [10.5, 10.83, 1.85], "La17": [5.06, 8.24, 4.88], "La18": [2.74, 5.06, 3.24], "La19": [1.53, 2.1, 5.25], "La20": [10.28, 0.56, 11.14], "La21": [1.36, 2.12, 11.33], "La22": [0.82, 9.83, 11.17], "La23": [10.09, 4.97, 3.71], "La24": [1.81, 8.53, 3.94], "La25": [10.39, 3.1, 8.25], "La26": [7.29, 0.26, 8.06], "La27": [10.23, 10.38, 8.37], "La28": [7.69, 10.49, 11.68], "La29": [0.91, -0.04, 8.38], "La30": [6.61, 9.13, 8.41], "La31": [4.17, 1.62, 1.96], "La32": [3.94, 2.12, 8.11], "La33": [3.46, 7.8, 0.71], "La34": [1.84, 11.6, 1.88], "La35": [6.62, 4.45, 1.97], "La36": [7.77, 6.21, 6.21], "La37": [7.89, 10.69, 4.97], "La38": [4.38, 11.75, 5.57], "La39": [9.56, 4.2, 12.11], "La40": [11.58, 7.22, 1.03], "La41": [1.01, 6.06, 10.17], "O42": [9.82, 9.05, 0.65], "O43": [1.26, 7.61, 11.94], "O44": [11.86, 8.51, 9.18], "O45": [8.92, 2.59, 10.29], "O46": [5.72, 7.41, 7.06], "O47": [6.34, 10.86, 6.94], "O48": [0.58, 9.56, 2.28], "O49": [10.22, 6.06, 5.81], "O50": [6.15, 2.35, 3.12], "O51": [3.91, 8.79, 2.81], "O52": [0.32, 0.38, 3.64], "O53": [2.62, 3.73, 6.58], "O54": [11.26, 2.4, 12.38], "O55": [11.62, 11.53, 9.78], "O56": [3.37, 6.47, 4.98], "O57": [8.02, 0.51, 4.67], "O58": [4.53, 4.22, 9.1], "O59": [2.13, 6.62, 8.14], "O60": [2.72, 0.95, 9.76], "O61": [5.93, 1.59, 9.54], "O62": [8.09, 8.43, 10.17], "O63": [5.25, 2.86, 0.33], "O64": [6.81, 4.64, 11.18], "O65": [5.87, 10.48, 10.16], "O66": [5.72, 10.38, 4.26], "O67": [11.59, 5.16, 8.44], "O68": [8.32, 2.35, 7.31], "O69": [7.88, 10.73, 2.4], "O70": [11.08, 4.86, 1.6], "O71": [0.34, 4.13, 4.52], "O72": [11.8, 1.82, 9.55], "O73": [8.12, 6.11, 1.14], "O74": [1.67, 6.81, 2.33], "O75": [3.26, 9.58, 5.79], "O76": [7.74, 4.77, 4.2], "O77": [6.17, 4.46, 6.73], "O78": [0.59, 7.74, 5.82], "O79": [8.89, 12.37, 12.69], "O80": [10.71, 6.13, 11.22], "O81": [5.46, 1.21, 6.56], "O82": [3.86, 12.18, 3.16], "O83": [8.54, 5.4, 8.36], "O84": [1.99, 4.29, 11.29], "O85": [2.57, 0.61, 6.73], "O86": [9.27, 11.73, 6.82], "O87": [14.35, 10.63, 9.37], "O88": [2.57, 0.74, 0.43], "O89": [5.75, -0.14, 0.42], "O90": [3.02, 10.16, 12.54], "O91": [4.43, 5.47, 1.65], "O92": [7.6, 8.12, 4.58], "O93": [12.02, 11.83, 0.25], "O94": [8.65, 11.66, 9.81], "O95": [4.6, 6.82, 11.29], "O96": [10.21, 10.54, 4.2], "O97": [9.96, 2.22, 3.42], "O98": [6.44, 8.77, 0.72], "O99": [10.35, 7.37, 3.17], "O100": [0.09, 10.6, 7.09], "O101": [2.34, 2.74, 2.95], "O102": [8.15, 2.97, 0.99], "O103": [11.69, 1.76, 6.62], "O104": [8.92, 8.48, 7.31], "B105": [6.99, 3.82, 8.95]}}, "gap_in_hse06_ev": 4.67, "gap_in_r2scan_ev": 3.67, "levels": [{"charges": "+1/0", "above_valence_edge_in_hse06_ev": 0.36, "below_conduction_edge_in_hse06_ev": 4.31, "above_valence_edge_in_r2scan_ev": 0.04, "notes_on_hse06": ["Here the spin changes on the atoms beside the B, and hardly on the B itself."]}, {"charges": "0/−1", "above_valence_edge_in_hse06_ev": 4.1, "below_conduction_edge_in_hse06_ev": 0.56, "above_valence_edge_in_r2scan_ev": 3.21, "notes_on_hse06": ["Here a carrier lies mainly on the film's atoms beyond the defect's first neighbours at charge −1, in a trap that the film has anyway or that the defect made."]}], "vertical_levels": [{"from_charge": "+1", "to_charge": "0", "above_valence_edge_in_hse06_ev": 2.3, "below_conduction_edge_in_hse06_ev": 2.37}], "states_in_hse06": [{"charge": "+1", "unpaired_electrons": 1, "carriers": "on or beside the defect", "lowest_of_the_charges_tried_at_fermi_levels": "below 0.36 eV", "formation_energy_in_r2scan_ev": 2.58, "correction_included_in_hse06_ev": -0.14, "bonds_of_the_added_B": "O at 1.38, O at 1.39, O at 1.39 Å", "atoms_with_most_spin": [{"atom": "O58", "spin": 0.7, "from_the_added_atom_angstrom": 3.1, "bonds": "La at 2.38, La at 2.40, La at 2.44 Å"}, {"atom": "O64", "spin": 0.26, "from_the_added_atom_angstrom": 1.4, "bonds": "B at 1.38, La at 2.74, La at 2.78 Å"}], "other_minima": [{"uncorrected_energy_over_this_in_hse06_ev": -0.36, "unpaired_electrons": 1, "carriers": "some trapped elsewhere in the film"}, {"uncorrected_energy_over_this_in_hse06_ev": -0.26, "unpaired_electrons": 1, "carriers": "some trapped elsewhere in the film"}], "unpaired_electrons_tried_in_either_method": [1], "starts": {"HSE06": 4, "r²SCAN": 17}, "largest_force_ev_per_angstrom": 0.04, "relaxed_positions_of_atoms_that_moved_over_0.15_angstrom": {"La1": [8.21, 1.22, 2.25], "La2": [10.44, 8.34, 5.16], "La3": [0.15, 2.44, 2.28], "La4": [4.16, 11.45, 10.65], "La5": [6.75, 1.5, 11.46], "La6": [10.35, 0.6, 5.25], "La7": [6.57, 7.02, 11.35], "La8": [8.17, 8.07, 2.16], "La15": [4.12, 4.54, 11.57], "La18": [2.81, 5.16, 3.42], "La23": [10.13, 4.84, 3.78], "La25": [10.24, 3.01, 8.26], "La26": [7.5, 0.36, 8.07], "La27": [10.32, 10.29, 8.22], "La30": [6.81, 9.22, 8.32], "La32": [4.1, 1.95, 8.24], "La33": [3.35, 7.9, 0.75], "La37": [7.94, 10.76, 4.84], "La39": [9.68, 4.23, 12.2], "O42": [9.87, 8.93, 0.72], "O45": [8.67, 1.89, 9.86], "O48": [0.58, 9.64, 2.44], "O52": [0.38, 0.58, 3.66], "O53": [2.64, 3.93, 6.52], "O56": [3.65, 6.5, 5.08], "O57": [8.02, 0.53, 4.43], "O58": [3.93, 4.13, 9.22], "O61": [5.6, 0.77, 9.6], "O62": [8.11, 8.21, 10.17], "O64": [6.17, 4.77, 9.77], "O65": [5.79, 9.92, 10.22], "O68": [8.81, 2.12, 6.69], "O69": [7.91, 10.52, 2.27], "O73": [7.84, 6.03, 0.74], "O77": [6.38, 4.4, 7.37], "O79": [8.73, 12.39, 12.52], "O81": [5.61, 1.27, 6.57], "O82": [3.89, 12.22, 3.0], "O83": [8.24, 5.18, 8.63], "O84": [1.88, 4.32, 11.43], "O85": [2.71, 0.65, 6.82], "O88": [2.0, 1.29, 0.93], "O89": [5.71, -0.31, 0.17], "O91": [4.4, 5.32, 1.7], "O94": [8.49, 11.21, 9.57], "O95": [4.29, 6.78, 11.35], "O97": [9.97, 2.34, 3.28], "O99": [10.23, 7.23, 3.14], "O101": [2.59, 2.87, 3.26], "O102": [8.05, 3.06, 0.77], "O104": [9.02, 8.33, 7.29], "B105": [6.92, 4.73, 8.61]}}, {"charge": "0", "unpaired_electrons": 0, "lowest_of_the_charges_tried_at_fermi_levels": "above 0.36 eV and below 4.10 eV", "formation_energy_in_r2scan_ev": 2.63, "bonds_of_the_added_B": "O at 1.37, O at 1.38, O at 1.41 Å", "other_minima": [{"uncorrected_energy_over_this_in_hse06_ev": 0.09, "unpaired_electrons": 0}], "unpaired_electrons_tried_in_either_method": [0], "starts": {"HSE06": 4, "r²SCAN": 18}, "largest_force_ev_per_angstrom": 0.041, "relaxed_positions_of_atoms_that_moved_over_0.15_angstrom": {"La1": [8.2, 1.2, 2.32], "La3": [0.1, 2.41, 2.3], "La4": [4.17, 11.54, 10.64], "La5": [6.72, 1.63, 11.5], "La6": [10.3, 0.5, 5.28], "La7": [6.79, 6.95, 11.41], "La8": [8.18, 8.05, 2.22], "La15": [4.26, 4.41, 11.23], "La18": [2.75, 5.08, 3.54], "La20": [10.33, 0.42, 11.21], "La21": [1.23, 2.2, 11.28], "La30": [6.78, 9.13, 8.28], "La32": [4.04, 1.99, 8.19], "La33": [3.48, 7.53, 0.85], "La39": [9.65, 4.26, 12.23], "O42": [9.86, 8.92, 0.74], "O45": [8.53, 2.84, 10.02], "O49": [10.11, 5.93, 5.9], "O53": [2.57, 3.94, 6.36], "O56": [3.38, 6.65, 5.08], "O57": [8.02, 0.46, 4.47], "O58": [4.07, 4.08, 9.04], "O61": [5.63, 0.95, 9.6], "O64": [6.85, 4.4, 10.65], "O65": [5.9, 10.15, 10.12], "O68": [8.69, 2.08, 6.83], "O69": [7.86, 10.48, 2.31], "O72": [11.59, 1.81, 9.56], "O73": [7.98, 6.04, 0.87], "O77": [6.08, 4.52, 6.41], "O82": [3.87, 12.19, 3.01], "O83": [8.47, 4.98, 8.96], "O88": [1.95, 1.3, 0.92], "O89": [5.8, -0.29, 0.17], "O90": [2.99, 10.48, 12.48], "O91": [4.39, 5.45, 1.85], "O95": [4.55, 6.65, 11.33], "O98": [6.44, 8.69, 0.58], "O101": [2.54, 2.81, 3.26], "O102": [8.05, 3.02, 0.83], "B105": [7.89, 4.07, 9.82]}}, {"charge": "−1", "unpaired_electrons": 1, "carriers": "some trapped elsewhere in the film", "lowest_of_the_charges_tried_at_fermi_levels": "above 4.10 eV", "formation_energy_in_r2scan_ev": 5.83, "correction_included_in_hse06_ev": 0.25, "bonds_of_the_added_B": "O at 1.37, O at 1.40, O at 1.40 Å", "atoms_with_most_spin": [{"atom": "La18", "spin": 0.15, "from_the_added_atom_angstrom": 6.6, "bonds": "O at 2.32, O at 2.32, O at 2.35, O at 2.42, O at 2.74, O at 3.04 Å"}, {"atom": "O76", "spin": 0.12, "from_the_added_atom_angstrom": 4.5, "bonds": "La at 2.39, La at 2.43, La at 2.49, La at 2.55 Å"}], "other_minima": [{"uncorrected_energy_over_this_in_hse06_ev": 0.1, "unpaired_electrons": 1}], "unpaired_electrons_tried_in_either_method": [1], "starts": {"HSE06": 4, "r²SCAN": 19}, "largest_force_ev_per_angstrom": 0.01, "relaxed_positions_of_atoms_that_moved_over_0.15_angstrom": {"La1": [8.2, 1.23, 2.27], "La3": [0.14, 2.46, 2.28], "La4": [4.17, 11.46, 10.68], "La5": [6.78, 1.51, 11.49], "La6": [10.33, 0.58, 5.25], "La7": [6.6, 7.0, 11.38], "La8": [8.15, 8.06, 2.19], "La15": [4.22, 4.44, 11.22], "La18": [2.92, 5.13, 3.64], "La25": [10.24, 3.03, 8.25], "La26": [7.51, 0.37, 8.08], "La27": [10.34, 10.3, 8.27], "La30": [6.83, 9.2, 8.32], "La31": [4.07, 1.77, 1.98], "La32": [4.1, 1.95, 8.29], "La33": [3.41, 7.56, 0.87], "La37": [7.9, 10.77, 4.83], "O45": [8.69, 1.88, 9.88], "O52": [0.41, 0.59, 3.69], "O53": [2.65, 4.1, 6.17], "O56": [3.25, 6.83, 5.19], "O57": [7.98, 0.54, 4.46], "O58": [3.62, 4.03, 9.07], "O60": [2.65, 0.88, 9.89], "O61": [5.63, 0.81, 9.63], "O62": [8.12, 8.18, 10.16], "O63": [5.19, 2.84, 0.17], "O64": [6.51, 4.8, 9.98], "O65": [5.83, 9.93, 10.23], "O68": [8.79, 2.11, 6.71], "O69": [7.89, 10.52, 2.29], "O73": [7.86, 6.03, 0.82], "O74": [1.7, 6.78, 2.5], "O75": [3.3, 9.75, 5.81], "O77": [6.39, 4.41, 7.56], "O79": [8.76, 12.39, 12.55], "O81": [5.62, 1.26, 6.59], "O82": [3.88, 12.25, 2.99], "O83": [8.42, 5.11, 8.55], "O84": [1.92, 4.38, 11.54], "O85": [2.7, 0.69, 6.83], "O88": [1.96, 1.29, 0.93], "O89": [5.77, -0.34, 0.16], "O90": [2.95, 10.44, 12.52], "O94": [8.53, 11.23, 9.61], "O95": [4.33, 6.7, 11.28], "O97": [9.98, 2.29, 3.26], "O99": [10.24, 7.27, 3.14], "O100": [0.24, 10.61, 7.14], "O101": [2.52, 2.89, 3.23], "O102": [8.02, 3.06, 0.79], "O104": [9.01, 8.36, 7.33], "B105": [7.08, 4.73, 8.74]}}]}